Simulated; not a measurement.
{"property": "core-level binding energies and their shifts (XPS)", "surface": "Ge(100)-(2×1), with one H on each dimer atom", "species": "RuO4 (ruthenium tetroxide), after a reaction on the surface. It is split into GeHO3Ru (with GeH from the slab, bonded to the surface's Ge) and O (bonded to the surface's Ge). Within the adsorbate 1 Ru–O bond opened. Within the slab 3 Ge–Ge and 1 Ge–H bonds opened.", "structure_from": "r²SCAN+rVV10 in our DFT code relaxed it, after a search with a learned potential. That search was for the whole adsorbate and met this product on the way, so other products may lie lower, and the barrier to it wasn't calculated. In that functional it lies at -3.71 eV from the clean slab and the free adsorbate.", "series": ["Core levels of the products of the adsorption of compounds of Ru on Ge(100)-(2×1), with one H on each dimer atom, changing the ligands", "Core levels of the products of the adsorption of RuO4 on H-ended (100) faces, changing the semiconductor", "Core levels of the products of the adsorption of RuO4 on Ge(100), changing how the surface is ended"], "slab": "The slab was cut from the bulk crystal, with 7 atomic layers and an H-capped back. The lowest 2 layers and their H are held. Here its cell has 56 Ge, 24 H, Ru and 4 O in all, on 1.28 nm², which makes 0.78 of the added species per nm².", "definition": "A binding energy is the energy that takes one electron out of that atom's core shell, with the other electrons relaxed and the nuclei held, as in the main line of an X-ray photoelectron spectrum (XPS). It counts from the clean face's vacuum level, with the substrate's own lines held where they are on the clean face, as spectra are aligned in practice. A measured spectrum counts from the sample's Fermi level, and so lies several eV lower, so it's the distances between the lines here, the substrate's included, that compare with one. A shift is this line less the other, so that a positive one is a higher binding energy. Its initial-state part is the change in the depth of the shell's Kohn–Sham level without a hole, and its final-state part is the rest, which is negative where the hole is better screened. Satellites, multiplets and vibrations are left out.", "method": "Plane-wave PAW DFT in VASP 6.6.1, in r²SCAN, HSE06 and PBEsol, all on that one structure, with a cutoff of 450 eV, real-space projectors, Gaussian smearing of 0.05 eV, a shifted 2×2 mesh, and the Coulomb kernel cut off across the vacuum. The PAW files are Ge_d, H, Ru and O. Each energy is the difference of two self-consistent total energies, with and without the hole (ΔSCF). The hole is spherical and has no spin, and the rest of the core is frozen. The runs have no spin. The electron leaves the slab. Our own classical correction turns the thin slab, with a hole in every cell, into a thick solid with one hole. It treats the hole as a charge in a layered dielectric (after Komsa and Pasquarello, Phys. Rev. Lett. 110, 095505, 2013), whose permittivity is the slab's own answer to a field in r²SCAN. With a hole the bands' fillings are held, with few or no empty bands, so VASP's warnings of too few bands and of their order are expected. The energy is minimised until a step gains under 3 meV, or for at most 16 steps (twice, if those still gain over 30), in PBEsol from the ground state's orbitals, and then in each other functional from the last one's. That aims at the state which grows out of the ground state, though where the hole pulls an empty level down, electrons can drift into it. Ge's 3d shell is in the valence, so a hole in its 3p shell stands in for one in 3d. HSE06 took one point of that mesh, plus r²SCAN's change from there to the whole mesh. Charges are Bader's, from critic2, and count the hole's own. They're only a rough guide to a shift, since a hole makes its atom's basin swell, and the border between two atoms of one element moves easily. So a species' gain of Bader electrons overstates what the hole draws from the slab, most of all where its atom is bonded to the surface. A bond here is a distance within about 0.4 Å of the sum of two covalent radii.", "scale": "The calculation gives only differences, so each functional is made to match one measured line of each element, which no shift depends on: Ru 3d5/2 at 280 eV from the Fermi level in ruthenium (as given by the X-Ray Data Booklet), with HSE06 made to match r²SCAN on RuCp2 gas instead; O 1s at 539.9 eV in H2O gas (as given by Ozaki et al., 2016); Ge 3d5/2 at 36.85 eV in GeH4 gas (our estimate from the unresolved doublet's 36.9 eV in Perry and Jolly, 1973, on a later calibration). ", "known_errors": "Our lab check was on bare and ended faces of Si, Ge, diamond and SiC, small organic molecules on Si and Ge, and bare III–V faces. r²SCAN missed 31 measured shifts between two lines of one element in one sample by 0.12 eV on average, or 25% of their mean size (HSE06 by 0.12 eV and PBEsol by 0.14 eV), and by 0.6 at most, and had the right sign in 24 of the 25 of 0.2 eV or more. It missed 6 distances between lines of unlike elements by 0.17 eV on average, or 0.06% (HSE06 by 0.16 eV and PBEsol by 0.24 eV), and by 0.3 at most. In a change of those from one species or surface to another it missed by 0.23 eV, or 25% of the changes' mean size. That met our own marks. It had no case like this one, with such a species on this sort of substrate, so these values' errors may be larger. A transition metal's own line in a compound is less sure: r²SCAN missed 6 measured shifts of Ti, Cr, Fe and Co between gases by 0.45 eV on average, or 18% (HSE06 by 0.30 eV). The scale of Ru is set in a metallic crystal, and carries over to other materials less well. On such scales r²SCAN's binding energies of gases were off from measurements by -0.1 to +0.1 eV for Sn, -1.2 to -0.3 eV for Ti, -1.1 to -0.3 eV for Cr, +0.3 to +0.4 eV for Fe and +0.2 to +0.9 eV for Co (at most 0.3%), and no other element was tested. A distance between such a line and another element's has that error too, and shifts between like compounds should be surer. On the molecules by which we chose the PAW files, r²SCAN's shifts differed on average from those of all-electron PySCF, whose whole core relaxes, by 0.34 eV for Ru (5%; 3 molecules; 0.07 eV in the final-state part alone), 0.03 eV for O (2%; 8 molecules; 0.05 eV in the final-state part alone) and 0.04 eV for Ge (1%; 5 molecules; 0.10 eV in the final-state part alone). In tests on a few insulators and semiconductors, a line moved by 0.03 eV on average and 0.16 at most with the holes twice as far apart, at the same coverage (21 holes, in PBEsol); by 0.03 eV on average and 0.10 at most with a thicker slab (9 holes, in PBEsol); by 0.01 eV on average and 0.08 at most with a finer k-mesh (15 holes, in PBEsol); by 0.03 eV on average and 0.13 at most with a cutoff of 600 eV and exact projectors (9 holes, in r²SCAN). No shift of a surface species from a free molecule was checked against measurements, and such a one also has the error of the face's vacuum level. The lines are for this coverage, and include the field of the species in the other cells. In three PBEsol tests outside metals, a quarter of the coverage moved a line by 0.14 to 0.37 eV, or 14 to 27% of the species' change to the vacuum level. A line also depends on its structure: bonds 0.02 Å shorter moved one molecule's Hf 4f by 0.22 eV.", "substrate": {"about": "Its own lines are of a hole on one atom near the clean slab's middle, which is only 4 Å under its outermost atoms, moved by their initial-state shifts to the mean of that element's atoms there.", "binding_energy_eV": {"Ge 3d5/2": {"r²SCAN": 33.66, "HSE06": 33.71, "PBEsol": 33.7}}, "standard_deviation_of_those_atoms'_levels_in_r²SCAN_eV": {"Ge": 0.12}, "electronic_permittivity_in_the_slab's_middle_in_r²SCAN": 15.8, "change_of_the_vacuum_level_from_the_clean_face's_in_r²SCAN_eV": 0.3}, "lines": [{"line": "Ru 3d5/2", "atom": "Ru1", "which_is": "Ru in HO3Ru, bonded to 3 O, and to 2 Ge of the surface", "atoms_like_it_with_itself": 1, "bond_lengths_ang": {"O": [1.66, 1.91, 2.04], "surface Ge": [2.53, 2.56]}, "height_over_the_clean_face's_outermost_heavy_atom_ang": 0.4, "doubt": "Its energy was slow to settle, probably as electrons drifted into a level that the hole pulls down. So every functional's value may include some or all of that transfer, and a measured line may be split, or lie higher. ", "binding_energy_eV": {"r²SCAN": 286.9, "HSE06": 287.1, "PBEsol": 286.49}, "shifts": [{"from": "free RuO4's Ru bonded to 4 O", "eV": {"r²SCAN": -8.75, "HSE06": -9.11, "PBEsol": -8.36}, "initial-state_part_in_r²SCAN_eV": -4.74, "final-state_part_in_r²SCAN_eV": -4.01}], "in_r²SCAN": {"bader_charge_without_and_with_the_hole_e": [1.13, 0.76], "species'_gain_of_bader_electrons_with_the_hole": 1.06, "correction_for_the_hole's_images_already_included_eV": 2.15}}, {"line": "O 1s", "atom": "O2", "which_is": "O, bonded to 2 Ge of the surface", "atoms_like_it_with_itself": 1, "bond_lengths_ang": {"surface Ge": [1.79, 1.88]}, "height_over_the_clean_face's_outermost_heavy_atom_ang": 0.7, "binding_energy_eV": {"r²SCAN": 534.36, "HSE06": 534.27, "PBEsol": 534.49}, "shifts": [{"from": "free RuO4's O bonded to Ru", "eV": {"r²SCAN": -4.96, "HSE06": -5.11, "PBEsol": -4.92}, "initial-state_part_in_r²SCAN_eV": -3.02, "final-state_part_in_r²SCAN_eV": -1.94}], "in_r²SCAN": {"bader_charge_without_and_with_the_hole_e": [-1.27, -0.8], "species'_gain_of_bader_electrons_with_the_hole": 0.56, "correction_for_the_hole's_images_already_included_eV": 2.33}}, {"line": "O 1s", "atom": "O3", "which_is": "O in HO3Ru, bonded to Ru, and to Ge of the surface", "atoms_like_it_with_itself": 1, "bond_lengths_ang": {"Ru": [1.91], "surface Ge": [1.85]}, "height_over_the_clean_face's_outermost_heavy_atom_ang": 1.6, "doubt": "Its energy was slow to settle, probably as electrons drifted into a level that the hole pulls down. So every functional's value may include some or all of that transfer, and a measured line may be split, or lie higher. ", "binding_energy_eV": {"r²SCAN": 533.93, "HSE06": 533.86, "PBEsol": 534.12}, "shifts": [{"from": "free RuO4's O bonded to Ru", "eV": {"r²SCAN": -5.39, "HSE06": -5.53, "PBEsol": -5.29}, "initial-state_part_in_r²SCAN_eV": -2.88, "final-state_part_in_r²SCAN_eV": -2.51}], "in_r²SCAN": {"bader_charge_without_and_with_the_hole_e": [-1.0, -0.69], "species'_gain_of_bader_electrons_with_the_hole": 0.7, "correction_for_the_hole's_images_already_included_eV": 2.32}}, {"line": "O 1s", "atom": "O4", "which_is": "O in HO3Ru, bonded to H and Ru, and to Ge of the surface", "atoms_like_it_with_itself": 1, "bond_lengths_ang": {"H": [0.97], "Ru": [2.04], "surface Ge": [2.04]}, "height_over_the_clean_face's_outermost_heavy_atom_ang": 2.0, "doubt": "Its energy was slow to settle, probably as electrons drifted into a level that the hole pulls down. So every functional's value may include some or all of that transfer, and a measured line may be split, or lie higher. ", "binding_energy_eV": {"r²SCAN": 535.95, "HSE06": 535.95, "PBEsol": 536.0}, "shifts": [{"from": "free RuO4's O bonded to Ru", "eV": {"r²SCAN": -3.37, "HSE06": -3.44, "PBEsol": -3.42}, "initial-state_part_in_r²SCAN_eV": -1.77, "final-state_part_in_r²SCAN_eV": -1.6}], "in_r²SCAN": {"bader_charge_without_and_with_the_hole_e": [-1.12, -0.81], "species'_gain_of_bader_electrons_with_the_hole": 0.59, "correction_for_the_hole's_images_already_included_eV": 2.44}}, {"line": "O 1s", "atom": "O5", "which_is": "O in HO3Ru, bonded to Ru", "atoms_like_it_with_itself": 1, "bond_lengths_ang": {"Ru": [1.66]}, "height_over_the_clean_face's_outermost_heavy_atom_ang": 0.3, "doubt": "Its energy was slow to settle, probably as electrons drifted into a level that the hole pulls down. So every functional's value may include some or all of that transfer, and a measured line may be split, or lie higher. ", "binding_energy_eV": {"r²SCAN": 535.1, "HSE06": 535.1, "PBEsol": 535.24}, "shifts": [{"from": "free RuO4's O bonded to Ru", "eV": {"r²SCAN": -4.22, "HSE06": -4.28, "PBEsol": -4.17}, "initial-state_part_in_r²SCAN_eV": -0.79, "final-state_part_in_r²SCAN_eV": -3.43}], "in_r²SCAN": {"bader_charge_without_and_with_the_hole_e": [-0.64, -0.51], "species'_gain_of_bader_electrons_with_the_hole": 0.8, "correction_for_the_hole's_images_already_included_eV": 2.17}}, {"line": "Ge 3d5/2", "atom": "Ge6", "which_is": "surface Ge bonded to 3 O of the species", "atoms_like_it_with_itself": 1, "bond_lengths_ang": {"species O": [1.85, 1.88, 2.04]}, "height_over_the_clean_face's_outermost_heavy_atom_ang": 2.4, "binding_energy_eV": {"r²SCAN": 34.55, "HSE06": 34.66, "PBEsol": 34.52}, "shifts": [{"from": "the substrate's own line", "eV": {"r²SCAN": 0.9, "HSE06": 0.95, "PBEsol": 0.82}, "initial-state_part_in_r²SCAN_eV": -0.33, "final-state_part_in_r²SCAN_eV": 1.23}], "in_r²SCAN": {"bader_charge_without_and_with_the_hole_e": [1.27, 1.7], "correction_for_the_hole's_images_already_included_eV": 2.48}}, {"line": "Ge 3d5/2", "atom": "Ge7", "which_is": "surface Ge bonded to 3 Ge, and to Ru of the species", "atoms_like_it_with_itself": 2, "bond_lengths_ang": {"Ge": [2.45, 2.46, 2.49], "species Ru": [2.53]}, "height_over_the_clean_face's_outermost_heavy_atom_ang": -1.2, "binding_energy_eV": {"r²SCAN": 33.59, "HSE06": 33.75, "PBEsol": 33.63}, "shifts": [{"from": "the substrate's own line", "eV": {"r²SCAN": -0.06, "HSE06": 0.04, "PBEsol": -0.07}, "initial-state_part_in_r²SCAN_eV": -0.01, "final-state_part_in_r²SCAN_eV": -0.05}], "in_r²SCAN": {"bader_charge_without_and_with_the_hole_e": [0.14, -0.21], "range_of_the_like_atoms'_initial-state_shifts_from_this_one_eV": [0.0, 0.06], "correction_for_the_hole's_images_already_included_eV": 2.17}}, {"line": "Ge 3d5/2", "atom": "Ge8", "which_is": "surface Ge bonded to H and 2 Ge, and to O of the species", "atoms_like_it_with_itself": 1, "bond_lengths_ang": {"H": [1.55], "Ge": [2.41, 2.44], "species O": [1.79]}, "height_over_the_clean_face's_outermost_heavy_atom_ang": 0.0, "binding_energy_eV": {"r²SCAN": 34.17, "HSE06": 34.21, "PBEsol": 34.16}, "shifts": [{"from": "the substrate's own line", "eV": {"r²SCAN": 0.51, "HSE06": 0.51, "PBEsol": 0.45}, "initial-state_part_in_r²SCAN_eV": 0.09, "final-state_part_in_r²SCAN_eV": 0.42}], "in_r²SCAN": {"bader_charge_without_and_with_the_hole_e": [0.93, 0.79], "correction_for_the_hole's_images_already_included_eV": 2.21}}], "agreement_of_the_functionals": {"shifts_whose_sign_they_agree_on": 7, "shifts_whose_sign_they_disagree_on": 0, "other_shifts_within_0.1_eV_of_zero_in_one_or_more": 1, "their_mean_span": "0.21 eV, or 6% of the shifts' mean size"}, "clean_face's_top_atoms'_binding_energies_in_r²SCAN_eV": ["Ge bonded to H and 3 Ge, 0.0 Å deep: 33.81", "Ge bonded to 4 Ge, 1.3 Å deep: 33.65"], "structure": {"about": "In Å, with z along the outward normal. The atoms with lines are numbered, and the rest of the species and the slab's nearest atoms follow.", "cell_ang": [[11.313, 0.0, 0.0], [0.0, 11.313, 0.0], [0.0, 0.0, 22.0]], "atoms": ["Ru1 0.00 0.00 0.00", "O2 -2.11 1.60 0.30", "O3 0.29 1.49 1.16", "O4 -1.20 -0.39 1.60", "O5 1.18 -1.16 -0.12", "Ge6 -1.34 1.60 2.01", "Ge7 1.00 1.63 -1.65", "Ge8 -3.11 2.91 -0.39", "H -2.04 -0.81 1.37", "H -3.78 3.65 0.79", "H -3.37 -2.42 1.01", "Ge -4.60 1.59 -1.75", "Ge -1.67 4.41 -1.68", "Ge -0.36 2.99 -3.17", "Ge 1.96 3.51 -0.40", "Ge 2.53 0.20 -3.01", "Ge -1.71 -1.03 -1.61", "H 2.78 -2.86 1.04", "Ge -3.67 -2.04 -0.46", "H 2.45 3.23 1.03", "Ge 3.09 -3.21 -0.42", "Ge 3.99 -1.30 -1.68", "Ge 1.18 -4.12 -1.66", "Ge -0.32 -2.62 -2.96"]}, "run_times": ["the ground state of a slab in VASP, in PBEsol and then r²SCAN, with its answer to a field (85 atoms): 846 s on 16 vCPUs (AMD EPYC).", "the ground state of a slab in VASP, in PBEsol and then r²SCAN and then HSE06 (85 atoms): 1,583 s on 16 vCPUs (AMD EPYC).", "a core hole of a slab in VASP, in PBEsol and then r²SCAN, 8 runs (85 atoms): 611 to 997 s each on 16 vCPUs (AMD EPYC, Intel Xeon).", "a core hole of a slab in VASP, in PBEsol and then r²SCAN and then HSE06, 8 runs (85 atoms): 1,638 to 4,121 s each on 16 vCPUs (AMD EPYC, Intel Xeon).", "a core hole of a slab in VASP, in r²SCAN (85 atoms): 536 s on 16 vCPUs (AMD EPYC).", "a core hole of a slab in VASP, in r²SCAN and then HSE06 (85 atoms): 2,879 s on 16 vCPUs (AMD EPYC)."]}